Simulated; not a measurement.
{"formula": "Cs2TlFeF6", "space_group": "Fm-3m", "property": "altermagnetism and spin splitting", "method": {"name": "r²SCAN+U (U = 2.5 eV on Fe)", "program": "dft", "known_error": "Its classing of a given order agreed with a second analysis for all 137 antiferromagnets in our tests, so it is as sure as the calculated order and structure."}, "notes": ["In the calculated order, spins are opposed in half of the Fe–Fe pairs at 6.52 Å and in all at 9.23 Å. The real crystal's pattern can be another.", "The values leave out spin–orbit coupling.", "The remaining notes are on the crystal's structure and ground state.", "In our tests on five chlorides and bromides, the gap in r²SCAN with a U was up to 1.5 eV too narrow. We have tested no fluoride, whose gap may be several eV too narrow.", "r²SCAN+U can choose the wrong magnetic order, or give one to a crystal that really has none."], "structure": {"cell": {"a": 9.226}, "sites": [["Cs", "8c", 0.25, 0.25, 0.25], ["Tl", "4a", 0, 0, 0], ["Fe", "4b", 0.5, 0.5, 0.5], ["F", "24e", 0.2889, 0, 0]], "relaxed_in": "r²SCAN+U (U = 2.5 eV on Fe)", "starting_structure": "a calculated one from the Materials Project"}, "values": {"is_altermagnet": false, "largest_spin_moment_within_a_sphere_μB": 4.08}, "ground_state": {"method": "r²SCAN+U", "program": "dft", "energy_above_hull_meV_per_atom": 0, "magnetic_order": "antiferromagnetic"}, "notes_on_the_results": {"notes": ["It isn't an altermagnet, since a translation takes one spin's atoms to the other's, which makes the two spins' bands the same at every k-point. None of the orders that were searched is one."]}}